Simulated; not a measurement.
{"formula": "Pd2PtSn2", "space_group": "Cmc2_1", "property": "optical response and colour of a metal", "method": {"name": "r²SCAN", "program": "dft", "known_error": "In our tests on 21 metals, its reflectance near 633 nm missed the measured one by 4 percentage points in the median, but by 19 to 28 in copper, TiN and AuAl₂, and in an earlier test by 38 in VN."}, "notes": ["The spectrum is that of independent particles, without local fields or spin–orbit coupling. The free electrons' damping isn't calculated, but taken as 0.1 eV. The transitions between bands are smeared by 0.1 eV, and their lifetimes, which would smooth peaks and dips, are left out.", "A reflectance is a flat surface's at normal incidence, and the colour is that of its mirror reflection in daylight. They and ε are means over polarisations. The film is free-standing and has that mean ε, and the sunlight is AM1.5G. The sphere is far smaller than the wavelength, and a value for a range is a mean over photon energy.", "The lowest plasmon is taken as the first energy at which ε₁ rises through zero with an ε₂ under 2, or under 5 if that zero is sharp. The strongest peak of energy loss can lie far higher. Over 8 eV ε₁ often grazes zero, so the plasmon can be many eV wide, and another zero could have counted. Its energy hasn't been tested against measurement."], "structure": {"cell": {"a": 4.282, "b": 14.627, "c": 5.724}, "sites": [["Pd", "4a", 0, 0.0342, 0], ["Pd", "4a", 0, 0.1618, 0.4142], ["Pt", "4a", 0, 0.3616, 0.2586], ["Sn", "4a", 0, 0.2168, 0.9573], ["Sn", "4a", 0, 0.4456, 0.7951]], "relaxed_in": "r²SCAN", "starting_structure": "a calculated one from the Alexandria database"}, "values": {"unscreened_plasma_energy_of_free_electrons_eV": 4.83, "least_unscreened_plasma_energy_over_polarisations_eV": 3.5, "polarisation_of_plasmon_and_onset": "along a", "lowest_plasmon_eV": 14.28, "interband_onset_eV": null, "reflectance_percent": {"450 nm": 52, "550 nm": 57, "633 nm": 57, "650 nm": 57}, "permittivity_at_633_nm": {"ε1": -2.6, "ε2": 21}, "interband_ε2": {"0.5 eV": 53, "0.75 eV": 24, "1 eV": 26, "1.25 eV": 25, "1.5 eV": 24, "2 eV": 20, "3 eV": 11, "5 eV": 8.2}, "plasmonic_quality_−ε1/ε2_at_633_nm": 0.12, "colour_CIELAB": {"L*": 80, "a*": -2, "b*": 4, "C*": 5}, "sunlight_absorbed_by_an_opaque_piece_percent": 40, "daylight_through_a_10_nm_film_percent": 23, "width_of_hyperbolic_range_eV": 0.0, "absorption_of_a_small_sphere_in_water_um2_per_um3": {"400 to 700 nm": 18, "700 to 1350 nm": 5.3}, "mean_interband_ε2_from_800_to_2500_nm": 28}, "ground_state": {"method": "r²SCAN", "program": "dft", "energy_above_hull_meV_per_atom": 79, "magnetic_order": "none"}, "notes_on_the_results": {"notes": ["The free electrons' plasma energy is 4.83 eV (5.8 along a, 3.5 along b and 4.9 along c). The plasmon is given for light polarised along a, where the crystal conducts best. That polarisation's ε₁ first rises through zero at 3.35 eV, but with an ε₂ of 8.2 that is too damped to count as a plasmon. The lowest zero that is sharp, or has little loss, is the plasmon at 14.28 eV.", "For light polarised along a, the ε₂ of the transitions between bands is already over 1 at 0.3 eV, the lowest energy that is looked at, so no onset is given. A clear window, in which it stays under 1 just above the plasmon, is looked for only where the plasmon lies under 5 eV.", "At 633 nm, depending on the polarisation, it reflects 55% along a, 59% along b and 56% along c, a contrast of 4 points.", "The absorption of a small sphere of it in water has no strong, clear peak between 0.5 and 5 eV, but rises to 49 μm² per μm³ by 5 eV. The sphere's plasmon needs ε₁ near −3.5 and a small ε₂.", "From 0.80 eV to 1.78 eV, ε₁ is negative for one polarisation and positive for another, and that is the widest of several such stretches. But to count as hyperbolic it has to be larger in size than ε₂ in both, and no such range is 0.05 eV wide. Within that stretch it comes nearest at 1.28 eV, where ε is −14 + 20i along a, 14 + 27i along b and −4.6 + 33i along c."]}, "run_times": {"this_property": ["r²SCAN single point with independent-particle optics (10 atoms, 320 k-points, 80-point k-mesh for the optics, 167 bands, k·p interpolation between the k-points): 2.1 min on 4 vCPUs (AMD EPYC)."]}}